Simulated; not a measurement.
{"formula": "VNi6Ge", "space_group": "P4/mmm", "property": "electric field gradients and quadrupole couplings", "method": {"name": "r²SCAN", "program": "our DFT code", "known_error": "In our tests on 74 crystals, none a known magnet or with a U, 83 quadrupole couplings lay typically 10% from the measured ones, but small ones can be far off, and in four salts with nearly degenerate d orbitals Fe's Mössbauer splittings were mostly 1.6 to 3 times too large."}, "notes": ["The gradients are for atoms at rest. Vzz is the tensor's principal value of largest size. A coupling is the size of eQVzz/h, for the isotope's tabulated quadrupole moment Q (Stone, IAEA, INDC(NDS)-0833, 2021). A site's number counts its element's sites in the structure's order.", "The gradients are those of the magnetic state, whose order, uneven filling of the orbitals or slight distortion can give a site a gradient or an asymmetry that the structure's symmetry forbids. Where it makes a site's atoms differ, the largest is given. An NQR line leaves out the hyperfine field of that order, which would split it."], "caution": "Some of these results are doubtful; see the notes after them.", "structure": {"cell": {"a": 3.525, "c": 7.048}, "sites": [["V", "1a", 0, 0, 0], ["Ni", "1c", 0.5, 0.5, 0], ["Ni", "1d", 0.5, 0.5, 0.5], ["Ni", "4i", 0, 0.5, 0.2446], ["Ge", "1b", 0, 0, 0.5]], "relaxed_in": "r²SCAN", "starting_structure": "a calculated one, made by putting other elements into a structure from the Materials Project or the Crystallography Open Database and relaxing it with the learned potential PET-OMat"}, "values": {"sites": {"V": {"Vzz_1e21_V_per_m2": 1.11, "asymmetry": 0.0, "Vzz_axis": "along c", "isotope": "51V", "quadrupole_coupling_size_MHz": 1.39, "highest_NQR_line_MHz": 0.298}, "Ni1": {"Vzz_1e21_V_per_m2": -4.19, "asymmetry": 0.0, "isotope": "61Ni", "quadrupole_coupling_size_MHz": 16.4, "highest_NQR_line_MHz": 8.21}, "Ni2": {"Vzz_1e21_V_per_m2": -4.54, "asymmetry": 0.0, "isotope": "61Ni", "quadrupole_coupling_size_MHz": 17.8, "highest_NQR_line_MHz": 8.89}, "Ni3": {"Vzz_1e21_V_per_m2": -4.02, "asymmetry": 0.3, "isotope": "61Ni", "quadrupole_coupling_size_MHz": 15.8, "highest_NQR_line_MHz": 7.99}, "Ge": {"Vzz_1e21_V_per_m2": 0.97, "asymmetry": 0.0, "isotope": "73Ge", "quadrupole_coupling_size_MHz": 4.59, "highest_NQR_line_MHz": 0.765}}}, "ground_state": {"method": "r²SCAN", "program": "our DFT code", "energy_above_hull_meV_per_atom": 12, "magnetic_order": "ferromagnetic", "kind_of_order_is_decided_in_this_method": false}, "notes_on_the_results": {"notes": ["By Löwdin's projections, V's d orbitals hold 3.94 electrons, and dxy + dx²−y² − (dxz + dyz)/2 − dz² is +0.08, with z along the axis of Vzz. These counts move charge from anions to cations, so they compare only between sites with like neighbours, and to about 0.03 electron. A positive imbalance makes Vzz more positive, but uneven p orbitals, which aren't counted, often outweigh it.", "The gradient at Ni1, Ni2 and Ni3 is less sure than the known error says. In our repeats of gradients over 0.3 × 10²¹ V/m² that passed our other checks, our DFT code's and VASP's sizes differed by over a quarter at 17 of 48 sites of Ni and 12 of 44 of Ir, against 4% of all others.", "At Ni1, Ni2, Ni3 and Ge, a coarser mesh of k-points may change the gradient by up to a quarter, or by 0.04 × 10²¹ V/m² where it is small.", "The remaining notes are on the crystal's structure and ground state.", "The magnetic order is undecided, since the lowest states are too close to rank with confidence. DFT often gives a metal weak moments that the real one lacks, so this one's may not be real."]}, "run_times": {"this_property": ["Our DFT code, r²SCAN single point with electric field gradients, 2 runs (8 atoms, spin-polarised): 67 s (2,028 k-points) and 2.3 min (4,536 k-points) on 16 vCPUs (AMD EPYC).", "Our DFT code, r²SCAN single point (8 atoms, 980 k-points, spin-polarised): 2.3 min on 4 vCPUs (AMD EPYC).", "Together these used 64 vCPU-minutes."]}}